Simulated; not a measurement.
{"formula": "ZrGe2", "space_group": "Cmcm", "property": "dilute substitutional solute", "of": {"solute": "As"}, "method": {"name": "r²SCAN supercell, relaxed in a fixed cell and corrected for its strain", "program": "dft", "known_error": "In pure non-magnetic metals, plain r²SCAN missed 22 measured heats of solution by 0.13 eV on average and up to 0.5, 32 changes of volume by 0.6 Å³ and up to 3.8, with transition metals' the worst, and 18 bindings with a vacancy by 0.07 eV and up to 0.2, and all three heats at saturation were 0.3 to 0.7 eV too high; no compound was checked."}, "notes": ["One atom of As took the place of one of Ge or Zr in a supercell of 54 atoms that repeats every 9.5 Å, and the atoms were relaxed in the fixed cell. Each of three unlike sites was calculated.", "An element's sites are numbered in the order in which the structure lists them."], "caution": "Some of these results are doubtful; see the notes after them.", "values": {"replaces": "Ge", "site": ["Ge", "4c", 0, 0.7496, 0.25], "heat_of_solution_from_its_element_eV": -0.19, "chemical_potential_of_the_replaced_atom_for_that_heat_from_its_element_eV": -0.13, "heat_of_solution_at_saturation_eV": 0.73, "change_of_volume_Å3_per_solute_atom": 1.9}, "structure": {"cell": {"a": 3.815, "b": 15.235, "c": 3.77}, "sites": [["Zr", "4c", 0, 0.1062, 0.25], ["Ge", "4c", 0, 0.4425, 0.25], ["Ge", "4c", 0, 0.7496, 0.25]], "relaxed_in": "r²SCAN", "starting_structure": "a measured one from the Crystallography Open Database"}, "ground_state": {"method": "r²SCAN", "program": "dft", "energy_above_hull_meV_per_atom": 0, "magnetic_order": "none"}, "notes_on_the_results": {"notes": ["Its heat of solution on Ge2 is −0.19 eV, counted from black As (space group Cmce, not its usual form), so dissolving it gives off heat. That is for the growth of the host that favours the solute most, with a chemical potential, counted from the element at 0 K, of −0.13 eV for Ge, in equilibrium with solid ZrGe from the Materials Project. The heat would be −0.01 eV on Ge1 and 2.31 eV on Zr, in the growth that favours each. So those differences needn't be site preferences. The As prefers the site of Ge2 to that of Zr by 2.75 eV where the host is grown poorest in Ge, and the site of Ge2 to that of Zr by 2.37 eV where it is poorest in Zr. At saturation the heat on Ge2 is 0.73 eV, with chemical potentials, counted from the elements at 0 K, of −0.79 eV for As and 0.00 eV for Ge, in equilibrium with elemental Ge and solid ZrAs from the Materials Project. The higher the heat at saturation, the less dissolves.", "With the As on Ge2, relaxing moves the nearest atoms: 4 Ge by 0.04 Å outwards; 4 Zr by 0.02 Å inwards. The As stays on the site, and as nearest neighbours has 4 Ge at 2.72 Å and 4 Zr at 2.88 Å. By the cell's stress and the host's bulk modulus, each atom of As would swell the crystal by 1.9 Å³, or 11% of a mean atom's volume. This state has no moments, and no run started with one on the solute.", "On Ge1 the As would change the volume by +1.4 Å³, and has 2 Ge at 2.64 Å and 6 Zr at 2.77 to 3.11 Å. On Zr it would change the volume by +7.6 Å³, ends 0.81 Å off the site, and has 5 Ge at 2.41 to 2.66 Å.", "No site between the atoms was calculated. Each cell was relaxed again after the As had been pushed 0.3 Å off its place, so that no symmetry could hold it. That lowered the cell's energy by 0.03 eV for the lone As on Zr, and the results above are for that form. A lower form may still have been missed. Zero-point motion and the entropy of vibrations are left out."]}, "run_times": {"this_property": ["Choice of a supercell: 3 s on 16 vCPUs (Intel Xeon).", "r²SCAN single point (6 atoms, 1,296 k-points): 17 s on 4 vCPUs (Intel Xeon 6975P-C).", "r²SCAN single point, 2 runs (6 atoms, 1,296 k-points): 18 to 20 s each on 4 vCPUs (AMD EPYC).", "r²SCAN single point, 8 runs (54 atoms): from 40 s (16 k-points, spin-polarised) to 2.8 min (144 k-points) on 16 vCPUs (AMD EPYC), summing to 11 min.", "r²SCAN relaxation in a fixed cell, 10 runs (54 atoms, 16 k-points): from 26 s (4 steps) to 96 s (9 steps) on 16 vCPUs (AMD EPYC), summing to 7.2 min.", "Together these used 5.0 vCPU-hours.", "Its runs, timed or not, include those on the perfect crystal, but not any shared ones behind its elements' energies and its competing phases."]}}